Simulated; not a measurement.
{"series": "Wet etching of SiH–CH₂ at a corner of the cage Si₄(CH₂)₆, whose other corners bear H, with 3 further water molecules", "what_changes": "the etchant", "about": "These values are gathered from the members' own records, and the series may have further members that aren't given here. A pair of members is compared in the methods that have both. The methods disagree on it if two put it in opposite orders, each by more than any stated margin, and it's otherwise too close to tell if one is within that margin. Signs are counted likewise. A percentage is null where the mean size is within the margin. Agreement between methods doesn't show that they're right.", "quantities": [{"quantity": "the free-energy barrier at 25 °C, in kJ/mol, as the largest rise from the separate reactants, their complex or an intermediate", "methods_and_checks": ["Each cluster is a free molecule, whose name gives the bond that breaks after a dash, or as atoms 1 and 2 of its SMILES, and one step's rate isn't a film's etch rate. The functionals' values are def2-TZVPD single points by PySCF 2.15.1, in SMD water unless another continuum is named, on B3LYP-D4's structures, which a learned potential proposed, and with B3LYP-D4's vibrations. Any CCSD(T) is Psi4 1.11's DLPNO, with MP2's correction to the basis limit and ωB97M-V's solvation. The separate reactants are the cluster alone, and the etchant with its waters, each at 1 mol/L but for water, which is pure. Every method's barrier is along the path whose top is the lowest found by ωB97M-V, though it may start from a minimum beside that path, and every method's highest free energy is on that same path, which needn't be the lowest by the other methods. These calculations missed their check against measurements. ωB97M-V's barriers are 13 kJ/mol (17%) off on average for molecules in water, and order 49 of 53 clearly different pairs rightly, but its differences are about as far off as the measured ones are large. Against films' etch rates it's 27 kJ/mol (30%) off for Si, Ge and their compounds, and 44 (54%) too low for metals' oxides. It orders only 24 of 35 clear pairs of films rightly, and wrongly makes nitride faster than silica in dilute HF, and Ge slower than Si in H₂O₂.", {"for": ["OH⁻", "H₃O⁺ (hydrolysis)"], "about": "Water's own path also runs in such a bath, so a barrier above water's doesn't mean that this etchant slows the step."}, {"for": ["H₃O⁺ (hydrolysis)"], "about": "H₃O⁺ has to stay beside the bond, and one of its own few waters attacks, so its barrier is probably higher than in a bath. "}], "members": [{"member": "water", "note": "Associative.", "ωB97M-V": 218.3, "PBE0-D3(BJ)": 215.8, "r²SCAN-D4": 208.7, "LC-ωPBE-D3(BJ)": 226.3, "ωB97M-V in C-PCM": 234.3}, {"member": "OH⁻", "note": "Direct.", "ωB97M-V": 131.2, "PBE0-D3(BJ)": 140.2, "r²SCAN-D4": 134.4, "LC-ωPBE-D3(BJ)": 147.7, "ωB97M-V in C-PCM": 134.9}, {"member": "H₃O⁺ (hydrolysis)", "note": "Dissociative.", "ωB97M-V": 169.0, "PBE0-D3(BJ)": 174.5, "r²SCAN-D4": 171.6, "LC-ωPBE-D3(BJ)": 179.6, "ωB97M-V in C-PCM": 174.9}, {"member": "HF", "note": "Direct.", "ωB97M-V": 183.6, "PBE0-D3(BJ)": 194.1, "r²SCAN-D4": 184.3, "LC-ωPBE-D3(BJ)": 193.6, "ωB97M-V in C-PCM": 204.2}, {"member": "HF₂⁻", "note": "Direct.", "ωB97M-V": 170.9, "PBE0-D3(BJ)": 174.2, "r²SCAN-D4": 162.4, "LC-ωPBE-D3(BJ)": 185.3, "ωB97M-V in C-PCM": 174.1}], "agreement": {"margin": 4.0, "all methods": {"on_each_member's_sign": {"agree": 5, "disagree": 0}, "on_each_pair's_order": {"agree": 9, "disagree": 1}}, "PBE0-D3(BJ) against ωB97M-V": {"on_each_member's_sign": {"agree": 5, "disagree": 0}, "on_each_pair's_order": {"agree": 9, "disagree": 0, "too_close_to_tell": 1}, "mean_difference": 5.16, "mean_absolute_difference_as_percent_of_the_mean_size": 3.5, "mean_absolute_difference_in_changes_between_members_as_percent_of_their_mean_size": 16.8}, "r²SCAN-D4 against ωB97M-V": {"on_each_member's_sign": {"agree": 5, "disagree": 0}, "on_each_pair's_order": {"agree": 9, "disagree": 0, "too_close_to_tell": 1}, "mean_difference": -2.32, "mean_absolute_difference_as_percent_of_the_mean_size": 2.8, "mean_absolute_difference_in_changes_between_members_as_percent_of_their_mean_size": 19.4}, "LC-ωPBE-D3(BJ) against ωB97M-V": {"on_each_member's_sign": {"agree": 5, "disagree": 0}, "on_each_pair's_order": {"agree": 9, "disagree": 0, "too_close_to_tell": 1}, "mean_difference": 11.9, "mean_absolute_difference_as_percent_of_the_mean_size": 6.8, "mean_absolute_difference_in_changes_between_members_as_percent_of_their_mean_size": 11.3}, "ωB97M-V in C-PCM against ωB97M-V": {"on_each_member's_sign": {"agree": 5, "disagree": 0}, "on_each_pair's_order": {"agree": 9, "disagree": 0, "too_close_to_tell": 1}, "mean_difference": 9.88, "mean_absolute_difference_as_percent_of_the_mean_size": 5.7, "mean_absolute_difference_in_changes_between_members_as_percent_of_their_mean_size": 24.9}}}, {"quantity": "the path's highest free energy above the separate reactants at 25 °C, in kJ/mol", "methods_and_checks": ["Each cluster is a free molecule, whose name gives the bond that breaks after a dash, or as atoms 1 and 2 of its SMILES, and one step's rate isn't a film's etch rate. The functionals' values are def2-TZVPD single points by PySCF 2.15.1, in SMD water unless another continuum is named, on B3LYP-D4's structures, which a learned potential proposed, and with B3LYP-D4's vibrations. Any CCSD(T) is Psi4 1.11's DLPNO, with MP2's correction to the basis limit and ωB97M-V's solvation. The separate reactants are the cluster alone, and the etchant with its waters, each at 1 mol/L but for water, which is pure. Every method's barrier is along the path whose top is the lowest found by ωB97M-V, though it may start from a minimum beside that path, and every method's highest free energy is on that same path, which needn't be the lowest by the other methods. These calculations missed their check against measurements. ωB97M-V's barriers are 13 kJ/mol (17%) off on average for molecules in water, and order 49 of 53 clearly different pairs rightly, but its differences are about as far off as the measured ones are large. Against films' etch rates it's 27 kJ/mol (30%) off for Si, Ge and their compounds, and 44 (54%) too low for metals' oxides. It orders only 24 of 35 clear pairs of films rightly, and wrongly makes nitride faster than silica in dilute HF, and Ge slower than Si in H₂O₂.", {"for": ["OH⁻", "H₃O⁺ (hydrolysis)"], "about": "Water's own path also runs in such a bath, so a barrier above water's doesn't mean that this etchant slows the step."}, {"for": ["H₃O⁺ (hydrolysis)"], "about": "H₃O⁺ has to stay beside the bond, and one of its own few waters attacks, so its barrier is probably higher than in a bath. "}], "members": [{"member": "water", "ωB97M-V": 218.3, "PBE0-D3(BJ)": 215.8, "r²SCAN-D4": 208.7, "LC-ωPBE-D3(BJ)": 226.3, "ωB97M-V in C-PCM": 234.3}, {"member": "OH⁻", "ωB97M-V": 131.2, "PBE0-D3(BJ)": 140.2, "r²SCAN-D4": 134.4, "LC-ωPBE-D3(BJ)": 147.7, "ωB97M-V in C-PCM": 134.9}, {"member": "H₃O⁺ (hydrolysis)", "ωB97M-V": 169.0, "PBE0-D3(BJ)": 174.5, "r²SCAN-D4": 171.6, "LC-ωPBE-D3(BJ)": 179.6, "ωB97M-V in C-PCM": 174.9}, {"member": "HF", "ωB97M-V": 183.6, "PBE0-D3(BJ)": 194.1, "r²SCAN-D4": 184.3, "LC-ωPBE-D3(BJ)": 193.6, "ωB97M-V in C-PCM": 204.2}, {"member": "HF₂⁻", "ωB97M-V": 170.9, "PBE0-D3(BJ)": 174.2, "r²SCAN-D4": 162.4, "LC-ωPBE-D3(BJ)": 185.3, "ωB97M-V in C-PCM": 174.1}], "agreement": {"margin": 4.0, "all methods": {"on_each_member's_sign": {"agree": 5, "disagree": 0}, "on_each_pair's_order": {"agree": 9, "disagree": 1}}, "PBE0-D3(BJ) against ωB97M-V": {"on_each_member's_sign": {"agree": 5, "disagree": 0}, "on_each_pair's_order": {"agree": 9, "disagree": 0, "too_close_to_tell": 1}, "mean_difference": 5.16, "mean_absolute_difference_as_percent_of_the_mean_size": 3.5, "mean_absolute_difference_in_changes_between_members_as_percent_of_their_mean_size": 16.8}, "r²SCAN-D4 against ωB97M-V": {"on_each_member's_sign": {"agree": 5, "disagree": 0}, "on_each_pair's_order": {"agree": 9, "disagree": 0, "too_close_to_tell": 1}, "mean_difference": -2.32, "mean_absolute_difference_as_percent_of_the_mean_size": 2.8, "mean_absolute_difference_in_changes_between_members_as_percent_of_their_mean_size": 19.4}, "LC-ωPBE-D3(BJ) against ωB97M-V": {"on_each_member's_sign": {"agree": 5, "disagree": 0}, "on_each_pair's_order": {"agree": 9, "disagree": 0, "too_close_to_tell": 1}, "mean_difference": 11.9, "mean_absolute_difference_as_percent_of_the_mean_size": 6.8, "mean_absolute_difference_in_changes_between_members_as_percent_of_their_mean_size": 11.3}, "ωB97M-V in C-PCM against ωB97M-V": {"on_each_member's_sign": {"agree": 5, "disagree": 0}, "on_each_pair's_order": {"agree": 9, "disagree": 0, "too_close_to_tell": 1}, "mean_difference": 9.88, "mean_absolute_difference_as_percent_of_the_mean_size": 5.7, "mean_absolute_difference_in_changes_between_members_as_percent_of_their_mean_size": 24.9}}}, {"quantity": "the free energy of the whole reaction with the neutral reagent, between separate molecules with no explicit water at 25 °C, in kJ/mol", "methods_and_checks": ["Each cluster is a free molecule, whose name gives the bond that breaks after a dash, or as atoms 1 and 2 of its SMILES, and one step's rate isn't a film's etch rate. The functionals' values are def2-TZVPD single points by PySCF 2.15.1, in SMD water unless another continuum is named, on B3LYP-D4's structures, which a learned potential proposed, and with B3LYP-D4's vibrations. Any CCSD(T) is Psi4 1.11's DLPNO, with MP2's correction to the basis limit and ωB97M-V's solvation. The separate reactants are the cluster alone, and the etchant with its waters, each at 1 mol/L but for water, which is pure.", "Against eight measured equilibria, ωB97M-V's net reactions are 28 kJ/mol (109%) too favourable for the four in which HF replaces a borate's OH, and 6 (47%) off on average for the rest.", {"for": ["HF"], "about": "Against the NBS tables (Wagman et al., J. Phys. Chem. Ref. Data 11, Suppl. 2, 1982), ωB97M-V in SMD hydrates a lone HF 14 kJ/mol (43%) too weakly, and a water 4 kJ/mol (16%) too strongly, which by itself makes the side with HF too high."}], "members": [{"member": "water", "ωB97M-V": -55.0, "PBE0-D3(BJ)": -48.8, "r²SCAN-D4": -59.1, "LC-ωPBE-D3(BJ)": -47.1, "CCSD(T)": -52.5, "ωB97M-V in C-PCM": -57.6}, {"member": "HF", "ωB97M-V": -97.1, "PBE0-D3(BJ)": -89.2, "r²SCAN-D4": -102.6, "LC-ωPBE-D3(BJ)": -88.6, "CCSD(T)": -93.7, "ωB97M-V in C-PCM": -96.9}], "agreement": {"margin": 4.0, "all methods": {"on_each_member's_sign": {"agree": 2, "disagree": 0}, "on_each_pair's_order": {"agree": 1, "disagree": 0}}, "PBE0-D3(BJ) against ωB97M-V": {"on_each_member's_sign": {"agree": 2, "disagree": 0}, "on_each_pair's_order": {"agree": 1, "disagree": 0}, "mean_difference": 7.05, "mean_absolute_difference_as_percent_of_the_mean_size": 9.3, "mean_absolute_difference_in_changes_between_members_as_percent_of_their_mean_size": 4.0}, "r²SCAN-D4 against ωB97M-V": {"on_each_member's_sign": {"agree": 2, "disagree": 0}, "on_each_pair's_order": {"agree": 1, "disagree": 0}, "mean_difference": -4.8, "mean_absolute_difference_as_percent_of_the_mean_size": 6.3, "mean_absolute_difference_in_changes_between_members_as_percent_of_their_mean_size": 3.3}, "LC-ωPBE-D3(BJ) against ωB97M-V": {"on_each_member's_sign": {"agree": 2, "disagree": 0}, "on_each_pair's_order": {"agree": 1, "disagree": 0}, "mean_difference": 8.2, "mean_absolute_difference_as_percent_of_the_mean_size": 10.8, "mean_absolute_difference_in_changes_between_members_as_percent_of_their_mean_size": 1.4}, "CCSD(T) against ωB97M-V": {"on_each_member's_sign": {"agree": 2, "disagree": 0}, "on_each_pair's_order": {"agree": 1, "disagree": 0}, "mean_difference": 2.95, "mean_absolute_difference_as_percent_of_the_mean_size": 3.9, "mean_absolute_difference_in_changes_between_members_as_percent_of_their_mean_size": 2.1}, "ωB97M-V in C-PCM against ωB97M-V": {"on_each_member's_sign": {"agree": 2, "disagree": 0}, "on_each_pair's_order": {"agree": 1, "disagree": 0}, "mean_difference": -1.2, "mean_absolute_difference_as_percent_of_the_mean_size": 1.8, "mean_absolute_difference_in_changes_between_members_as_percent_of_their_mean_size": 6.7}}}]}